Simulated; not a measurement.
{"formula": "BaTe", "space_group": "Fm-3m", "property": "the gap, split-off energies, and Rashba and valley splittings of an insulator", "method": {"name": "a study of the band edges with spin–orbit coupling, starting from the crystal as relaxed in r²SCAN+rVV10", "program": "dft", "settings": {"functional": "r2SCAN"}, "run_in": "r²SCAN with spin–orbit coupling", "as_run": ["The DFT code calculated the crystal again in r²SCAN with spin–orbit coupling, self-consistently and with no atom moved."], "in_general": "The DFT code finds the band edges self-consistently with spin–orbit coupling, on the ground state's structure. A Rashba or other linear coefficient is half the slope at which the spins' branches part, from where time reversal joins them. In r²SCAN, split-off energies lie typically 5% under the measurements in Carrier and Wei (arXiv:cond-mat/0403409). One giant Rashba splitting matches Sakano's photoemission (arXiv:1205.3005). The gaps are too narrow. The DFT code gives the levels and spins. Our own scripts take their differences and slopes, and take the crystal field out of a split-off energy by Hopfield's model."}, "notes": ["The DFT code calculated the crystal again in r²SCAN with spin–orbit coupling, self-consistently and with no atom moved.", "The crystal has an inversion, which with time reversal keeps every level twofold, so no band's spins are split."], "structure": {"cell": {"a": 7.016}, "sites": [["Ba", "4a", 0, 0, 0], ["Te", "4b", 0.5, 0.5, 0.5]], "relaxed_in": "r²SCAN+rVV10", "starting_structure": "a measured one from the Crystallography Open Database"}, "values": {"band_gap_with_spin–orbit_coupling_in_r²SCAN_in_eV": 1.7, "split-off_energy_of_the_valence_edge_in_r²SCAN_in_eV": 0.83, "spin_splitting_at_the_valence_edge_in_r²SCAN_in_meV": 0, "linear_coefficient_of_the_valence_edge's_spin_splitting_in_r²SCAN_in_eV_Å": 0, "share_of_Rashba's_pattern_in_the_valence_edge's_spins_in_r²SCAN_in_%": 0, "share_of_the_valence_edge's_spins_on_one_axis_in_r²SCAN_in_%": null, "overall_share_of_the_valence_edge's_spins_on_one_axis_in_r²SCAN_in_%": null, "split-off_energy_of_the_conduction_edge_in_r²SCAN_in_eV": null, "spin_splitting_at_the_conduction_edge_in_r²SCAN_in_meV": 0, "linear_coefficient_of_the_conduction_edge's_spin_splitting_in_r²SCAN_in_eV_Å": 0, "share_of_Rashba's_pattern_in_the_conduction_edge's_spins_in_r²SCAN_in_%": 0, "share_of_the_conduction_edge's_spins_on_one_axis_in_r²SCAN_in_%": null, "overall_share_of_the_conduction_edge's_spins_on_one_axis_in_r²SCAN_in_%": null, "valley_splitting_of_the_valence_edge_in_r²SCAN_in_meV": 0}, "notes_on_the_results": {"notes": ["Band gap with the coupling: 1.70 eV, indirect, from Γ to X, against 1.96 eV without it.", "Without the coupling, the valence edge at Γ is a threefold level. With it, the edge there is fourfold, counting spins, and a twofold level lies 830 meV lower, which is the split-off energy.", "Without the coupling, the conduction edge isn't a threefold level that lies clear of the other bands, so it gets no split-off energy."]}, "run_times": {"this_calculation": ["r²SCAN single point, 2 runs (2 atoms): 2 s (5×5×5 k-mesh) and 4 s (432 k-points) on 4 vCPUs.", "r²SCAN single point with band energies, 3 runs (2 atoms, 5×5×5 k-mesh): from 2 s (bands at 6 k-points) to 3 s (bands at 12 k-points) on 4 vCPUs (Intel Xeon), summing to 8 s.", "r²SCAN+SOC single point with band energies (2 atoms, 5×5×5 k-mesh, with a search for the band edges over many further k-points): 18 s on 4 vCPUs (Intel Xeon).", "Together these used 2.1 vCPU-minutes."]}}